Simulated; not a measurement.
{"formula": "Ca2CePuN4", "space_group": "P2/m", "property": "refractive index and optical absorption", "method": {"name": "r²SCAN by independent particles, moved to HSE06's gap, without excitons, local fields, phonons or spin–orbit coupling", "program": "dft", "known_error": "We have no test on magnets, and in our tests on 54 other crystals with direct gaps over 1.2 eV, it missed the refractive index measured below the gap by 3% on average."}, "notes": ["In a magnet one shift for all transitions is crude, and those within an ion's own shell, which colour many such crystals, are missing. With Pu, spin–orbit coupling could lower the edge by anything from almost nothing to about 1.2 eV, and no value from this spectrum is corrected for that. If p, d or f levels of Pu form a band edge, spin–orbit coupling mixes them, which can brighten a weak or forbidden transition, though not one that parity forbids, and can shrink the spread between polarisations. r²SCAN misplaces the f levels of Ce and Pu, so the transitions from or to them are unreliable.", "Spin–orbit coupling, which is left out, splits a partly filled f shell, and may change the gap and this spectrum markedly.", "The onsets share the error of HSE06's gap. We have no test on such magnets, and in our tests on four magnetic dioxides of actinides HSE06 missed the measured gap by 0.3 eV on average.", "Coordinates of k are in the reciprocal axes of the conventional cell.", "The remaining notes are on the crystal's structure and ground state.", "A partly filled 5f shell has several states in r²SCAN, and a calculation can end in one that is up to 0.1 eV per atom above the lowest, with another gap and another ranking of the magnetic orders.", "r²SCAN puts the filled 5f levels of plutonium too high and the empty ones too low, so the real gap may be much wider than r²SCAN's.", "r²SCAN can choose the wrong magnetic order, or give one to a crystal that really has none."], "caution": "The crystal's structure or ground state is in some doubt; see the notes after the results.", "structure": {"cell": {"a": 6.065, "b": 3.528, "c": 6.128, "beta": 110.08}, "sites": [["Ca", "1a", 0, 0, 0], ["Ca", "1f", 0, 0.5, 0.5], ["Ce", "1e", 0.5, 0.5, 0], ["Pu", "1g", 0.5, 0, 0.5], ["N", "2m", 0.2769, 0, 0.7584], ["N", "2n", 0.2812, 0.5, 0.2687]], "relaxed_in": "r²SCAN", "starting_structure": "a calculated one from the Alexandria database"}, "values": {"refractive_index_at_long_wavelengths": 2.93, "electronic_permittivity": 8.57, "refractive_index_at_589_nm": 3.53, "refractive_index_at_589_nm_by_polarisation": {"nearly perpendicular to the bc plane": 2.78, "at 6° from c": 3.32, "along b": 4.33}, "birefringence_at_long_wavelengths": 0.5, "birefringence_at_589_nm": 1.546, "abbe_number": null, "onset_of_direct_absorption_at_1_per_μm_eV": 1.46, "onset_above_band_gap_eV": 0.05, "onset_of_direct_absorption_at_10_per_μm_eV": 1.76, "direct_absorption_at_589_nm_per_μm": 19, "efficiency_of_an_ideal_solar_cell_0.5_μm_thick_by_direct_absorption_percent": 31.3}, "ground_state": {"method": "r²SCAN", "program": "dft", "energy_above_hull_meV_per_atom": 0, "magnetic_order": "ferromagnetic", "kind_of_order_is_decided_in_this_method": false}, "notes_on_the_results": {"notes": ["Every transition is moved up by 0.69 eV, which makes the least direct gap 1.41 eV, as in HSE06. That is also its band gap.", "The transition across r²SCAN's least direct gap, at a point near k = (0.34, 0.5, −0.53), is weak: its Kane energy 2|p|²/m is 0.01 eV, as a mean over polarisations. No transition at that point up to 3.0 eV higher has a mean Kane energy of 1 eV.", "Some polarisation reaches 1 per μm at 1.43 eV, and at 1.71 eV all of them do, a spread of 0.27 eV. The first polarisation lies at 7° from c and the last at 31° from a, 85° apart.", "Up to 8 eV, the mean ε₂, smoothed by 0.1 eV, has peaks of 7.4 at 2.3 eV and 7.3 at 4.7 eV.", "Light of 589 nm lies above the direct gap, so the index there is the real part of a complex one, which we haven't tested and which can change fast with the wavelength. The mean index doesn't rise from 656 nm to 486, where it is 3.48 and 2.86, so it has no Abbe number.", "Sunlight (AM1.5G) offers 32.4 mA/cm² above the band gap of 1.41 eV, of which a film 500 nm thick on a mirror, with no reflection at its front, absorbs 30.6. With only the radiative loss of a perfect absorber with that gap, a film's efficiency would be 31.3%.", "The remaining notes are on the crystal's structure and ground state.", "The ground state's moments on plutonium are the spins alone, without the orbital moments that spin–orbit coupling brings. The real moments on plutonium, and their order, may be quite different, or they may vanish.", "The magnetic order is undecided, since the lowest states are too close to rank with confidence.", "The gap depends on the order: in r²SCAN and on the same k-points, another state, with opposed spins and no net moment, has a gap that is 0.15 eV wider."]}, "run_times": {"this_property": ["HSE06 single point with band energies, 2 runs (8 atoms, 54 k-points, bands at 8 k-points, spin-polarised): 2.5 to 4.3 min each on 16 vCPUs (Intel Xeon).", "PBEsol+U single point, 2 runs (8 atoms, 24 k-points, spin-polarised): 16 to 21 s each on 4 vCPUs (Intel Xeon).", "PBEsol+U search for the lowest filling of the orbitals (8 atoms, 24 k-points, spin-polarised, light settings): 2.1 min on 4 vCPUs (Intel Xeon).", "r²SCAN single point with independent-particle optics, 2 runs (8 atoms, 324 k-points, spin-polarised): 59 s (1 k-point for the optics, 46 empty bands) and 5.5 min (61 empty bands, k·p interpolation between the k-points) on 16 vCPUs (Intel Xeon).", "Together these used 3.7 vCPU-hours."]}}